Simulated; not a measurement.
{"formula": "HoOsB2", "space_group": "Pnma", "property": "Mössbauer parameters", "of": {"nucleus": "189Os"}, "method": {"name": "r²SCAN", "program": "our DFT code", "known_error": "These runs use's own PAW data, which differ from the ground state's."}, "notes": ["The parameters are for atoms at rest. Velocities are for the γ ray of 36.2 keV. The coupling is eQVzz, for the ground level's tabulated quadrupole moment Q of +860 mb (Stone, IAEA, INDC(NDS)-0833, 2021).", "The isomer shift is against a source of ¹⁸⁹Ir, from the density at the nucleus by a straight line that is fitted to the measured shifts of 5 sites. So few sites, none of them in an alloy, make the known error itself unsure, and three of them are complex ions, which we calculated in salts of our own choice. We haven't compared this nucleus's calculated couplings with measured ones. Any hyperfine field from the 4f moments of Ho is left out.", "Spin–orbit coupling is left out, which can move the gradients at and beside Os. In our tests it moved some heavy elements' by next to nothing, and Bi's in Bi₂Se₃ by over half.", "The remaining notes are on the crystal's structure and ground state.", "Ho is calculated as trivalent, with its 4f electrons held in the core, so their moment and levels are left out. Its PAW file is pslibrary's, regenerated with an added f projector that was set by agreement with VASP.", "The ground state's values with spin–orbit coupling are our DFT code's without it, plus the changes that VASP finds in r²SCAN, since our DFT code can't add it with our PAW files that hold 4f electrons in the core."], "structure": {"cell": {"a": 5.851, "b": 5.284, "c": 6.346}, "sites": [["Ho", "4c", 0.0093, 0.25, 0.1653], ["Os", "4c", 0.1771, 0.25, 0.6807], ["B", "8d", 0.1378, 0.582, 0.4605]], "relaxed_in": "r²SCAN", "starting_structure": "a calculated one from the Materials Project"}, "values": {"sites": {"Os": {"isomer_shift_mm_per_s": -0.06, "quadrupole_coupling_mm_per_s": 11.84, "Vzz_1e21_V_per_m2": 16.6, "asymmetry": 0.72, "Vzz_axis": "at 51° to its shortest bond (to B)"}}}, "ground_state": {"method": "r²SCAN", "program": "our DFT code", "energy_above_hull_meV_per_atom": 0, "magnetic_order_without_4f_moments": "none"}, "notes_on_the_results": {"notes": ["By Löwdin's projections in our DFT code, Os's d orbitals hold 6.80 electrons, and dxy + dx²−y² − (dxz + dyz)/2 − dz² is −0.22, with z along the axis of Vzz. These counts move charge from anions to cations, so they compare only between sites with like neighbours, and to about 0.03 electron. A positive imbalance makes Vzz more positive, but uneven p orbitals, which aren't counted, often outweigh it."]}, "run_times": {"this_property": ["Our DFT code, r²SCAN single point with electric field gradients (16 atoms, 1,008 k-points): 4.6 min on 4 vCPUs (Intel Xeon).", "Our DFT code, r²SCAN single point with electric field gradients on a coarser k-mesh as a check (16 atoms, 448 k-points): 56 s on 4 vCPUs (Intel Xeon).", "Our DFT code, r²SCAN single point (16 atoms, 448 k-points): 14 s on 16 vCPUs (AMD EPYC).", "Together these used 26 vCPU-minutes."]}}